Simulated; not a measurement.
{"formula": "CsLiAc2S4", "space_group": "Cmcm", "property": "Bader charges", "method": {"name": "r²SCAN+rVV10, with Bader's analysis of the density", "program": "our DFT code", "known_error": "In our tests on over 100 crystals, our DFT code's and VASP's mean charges of an element differed by 0.01 e in the median, and by about 0.3 e at most, in perchlorates, where our DFT code's match a calculation with all the electrons."}, "notes": ["A Bader charge is not an oxidation state: in a salt it's usually smaller, and in an alloy it also counts how the atoms share the space.", "Our own script averages the atoms' charges, and gives any maximum of the density on a bond between two like atoms of a non-metal or metalloid to those atoms.", "The values leave out spin–orbit coupling.", "The remaining notes are on the crystal's structure and ground state.", "The gap in r²SCAN+rVV10 is typically 20 to 30% too narrow, by our tests."], "values": {"mean_charges_e": {"Cs": 0.8, "Li": 0.88, "Ac": 2.06, "S": -1.45}, "mean_basin_volumes_Å3": {"Cs": 38.4, "Li": 3.6, "Ac": 25.3, "S": 36.9}}, "structure": {"cell": {"a": 4.385, "b": 14.768, "c": 14.851}, "sites": [["Cs", "4c", 0, 0.1045, 0.25], ["Li", "4c", 0, 0.8295, 0.25], ["Ac", "8f", 0, 0.3664, 0.0588], ["S", "4a", 0, 0, 0], ["S", "4c", 0, 0.4136, 0.25], ["S", "8f", 0, 0.2577, 0.6098]], "relaxed_in": "r²SCAN+rVV10", "starting_structure": "a calculated one from the Alexandria database"}, "ground_state": {"method": "r²SCAN+rVV10", "program": "our DFT code", "energy_above_hull_meV_per_atom": 9, "magnetic_order": "none"}, "run_times": {"this_property": ["Our DFT code, r²SCAN+rVV10 single point with Bader charges (16 atoms, 80 k-points): 13 s on 16 vCPUs (Intel Xeon)."]}}